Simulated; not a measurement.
{"material": "amorphous SiO₂/largely crystalline HfO₂ with an oxide layer of 75% Ti and 25% Pm", "family": "dipole layers between amorphous silica and largely crystalline hafnia", "design": {"dopant": "Ti", "codopant": "Pm", "share": 25}, "added_cations_1e14_per_cm2": {"Pm": 1.81, "Ti": 5.44}, "method": "Learned potentials made this structure. NEP89 quenched the two films, and PET-MAD relaxed them, and then, with every mass set to 25 u, melted the middle of the stack at 5000 K, held it at 3200 K for 4.5 ps, cooled it to 1400 K in 9 ps and then to 100 K, and relaxed it. r²SCAN in our DFT code at 500 eV (PAW, Γ point, dipole correction) then relaxed it for up to 12 steps, towards 0.12 eV/Å. Atoms tagged 0 stayed where the potentials put them, and those tagged 2 moved as one body. The undoped stacks' and crystalline oxides' values were calculated beforehand in our DFT code, with the same PAW files. A threshold shift is the vacuum step of a blank, which is the same stack with a layer of HfO₂, less this stack's. The learned potential is poor for open 4f shells, so it melted La in place of Pm, and only the DFT relaxation tells the two apart. There Pm is trivalent, with its 4f electrons held in the core, so their levels are left out of the gap.", "check_against_measurements": "This method missed its check: for six elements, differences between mean shifts were 0.32 V off, where 0.25 was allowed and predicting no change gives 0.44. That supports a large change's direction, and not its size. The other quantities are unchecked. No measured shift was compared for Pm. Measured with Ti alone, in other stacks: about +0.25 V for 1 nm of its oxide (Maeng et al., Applied Physics Letters 96, 082905, 2010).", "limits": "There is no silicon channel, gate metal or fixed charge, and the layer was put at the interface by hand. The potentials have no explicit long-range electrostatics. PET-MAD's energies favour large dipoles more than r²SCAN's do, so it probably exaggerates differences between layers. The slab's free faces can set its gap. The melt's height is fixed by an assumed volume for each oxide, which the added thickness mostly repeats.", "note": "This is one small glass. Its step scatters from glass to glass by 0.6 to 1.2 V, depending on the layer, so only the mean of many is a prediction. A state's shares are as our DFT code divides it among the atoms, and another division would give other shares.", "caution": "Some of these results are doubtful; see the notes after them.", "zero_of_the_shifts": "The blank only adds HfO₂ to HfO₂, which should shift nothing, yet its vacuum step lies 0.26 ± 0.05 V from that of the stack with no layer, for an unknown cause. So the zero of these shifts is unsure by about that much, and those from the blank were mostly more negative than the measured ones. This layer's mean shift is negative from the blank and positive from the stack with no layer, so the calculation doesn't show which way it moves a threshold.", "threshold_shift_of_all_cells_V": {"mean": -0.133, "standard_error": 0.073, "cells": 127, "mean_from_the_stack_with_no_layer": 0.135}, "r2SCAN": {"vacuum_step_hafnia_less_silica_eV": -0.193, "slab_gap_eV": 2.978, "highest_filled_state_shares": {"O": 0.95, "Si": 0.0, "Hf": 0.04, "Pm": 0.0, "Ti": 0.0}, "lowest_empty_state_shares": {"O": 0.18, "Si": 0.0, "Hf": 0.01, "Pm": 0.01, "Ti": 0.8}, "threshold_shift_V": -1.598, "largest_force_left_eV_per_angstrom": 0.327, "dopants": {"Pm": {"effective_coordination_number": 5.3, "oxygen_bond_angstrom": 2.324, "share_of_its_oxygens_on_Si": 0.25, "share_of_its_oxygens_on_Hf": 0.58}, "Ti": {"effective_coordination_number": 4.14, "oxygen_bond_angstrom": 1.862, "share_of_its_oxygens_on_Si": 0.24, "share_of_its_oxygens_on_Hf": 0.48}}, "Si_O_Si_bridges": 45, "oxygens_on_one_Si": 6, "O_O_bonds": 0}, "structure_from_the_learned_potentials": {"cell_angstrom": [10.5, 10.5, 29.0], "elements": "O O Si O Si O Si O O O O Si O Si O O Si O O O O O O Si O O O O Si O O O Si Si Si O O Si O O Si O Si O O Si Si O O Si O Si Si O Si Si O O O O O O O O O O O Si O O Si Si Hf O O Hf O Hf Hf O O O O O O Hf O Hf O O O O O Hf Hf O Hf Hf O O Hf Hf O O Hf Hf Hf O O Hf O Hf O O O O O O Hf Hf O O O Hf O Hf O O O O O O O O O O O O Hf O O O Hf Hf Pm Ti Ti O O O O O O O Ti Pm Ti O O O O O O Ti O Ti O", "tags": "11100011000100101010111111001111011110100100110001010000101110011011010122222211221222221121222212211121121121211122221212121121112111112112112111111111111111111111111", "positions_angstrom": [[6.463, 2.097, 10.02], [3.285, 5.839, 9.822], [0.626, 6.206, 10.751], [10.055, 2.446, 8.979], [4.059, 4.326, 6.029], [10.076, 6.903, 7.82], [3.454, 6.332, 11.376], [8.2, 1.002, 16.388], [9.13, 8.247, 5.942], [6.52, 6.773, 7.784], [8.006, 0.011, 5.874], [4.563, 9.096, 10.667], [5.602, 4.932, 5.963], [1.937, 6.441, 5.721], [1.089, 7.434, 9.793], [5.473, 0.71, 6.611], [5.851, 4.344, 12.151], [7.048, 4.171, 8.015], [7.453, 7.578, 12.381], [9.766, 10.467, 7.727], [8.79, 0.493, 10.193], [5.597, 8.147, 9.889], [3.53, 9.745, 9.595], [2.985, 0.775, 9.465], [4.811, 3.84, 9.474], [9.762, 6.422, 11.607], [3.003, 5.303, 5.183], [2.064, 6.485, 7.346], [9.068, 10.418, 11.664], [4.514, 5.328, 12.083], [2.135, 3.404, 9.294], [5.594, 9.241, 14.065], [3.913, 1.186, 6.455], [8.64, 7.575, 11.285], [6.401, 3.66, 9.469], [5.355, 10.403, 11.353], [1.858, 6.04, 11.86], [9.46, 9.825, 6.237], [6.804, 4.546, 10.798], [7.665, 1.368, 8.068], [1.809, 9.397, 5.978], [8.08, 7.58, 9.758], [6.841, 5.403, 6.96], [6.835, 9.361, 7.987], [9.55, 8.894, 11.477], [0.607, 3.369, 9.835], [6.793, 7.977, 8.842], [0.389, 10.054, 5.453], [3.007, 0.001, 5.746], [1.888, 1.054, 14.713], [3.948, 2.685, 5.736], [3.391, 4.409, 9.062], [1.074, 7.456, 8.181], [0.328, 6.162, 5.416], [9.141, 1.09, 8.743], [9.542, 6.713, 6.294], [9.472, 3.66, 17.84], [3.537, 4.511, 7.509], [1.552, 0.784, 10.296], [5.422, 2.732, 12.253], [0.22, 4.933, 9.836], [3.166, 1.264, 7.901], [1.465, 8.93, 7.541], [0.465, 1.583, 15.43], [3.784, 7.928, 11.549], [2.218, 7.992, 5.216], [0.704, 2.94, 11.412], [5.333, 1.566, 11.09], [8.254, 5.712, 6.18], [3.861, 1.699, 10.45], [6.946, 0.243, 7.117], [1.11, 1.392, 11.78], [9.843, 8.815, 23.38], [2.839, 2.317, 21.811], [8.088, 4.721, 23.807], [8.091, 0.907, 22.292], [9.837, 2.32, 21.808], [4.59, 0.907, 22.295], [4.697, 5.036, 18.647], [8.11, 1.161, 20.046], [2.839, 7.565, 21.795], [1.091, 9.959, 23.812], [9.593, 6.366, 18.084], [8.094, 9.964, 23.812], [9.841, 5.038, 21.992], [6.341, 8.816, 23.384], [6.339, 10.292, 22.002], [1.092, 6.153, 22.275], [5.859, 3.269, 15.633], [8.153, 3.686, 20.018], [4.587, 9.963, 23.817], [1.02, 8.925, 19.636], [9.846, 7.566, 21.792], [2.841, 3.571, 23.393], [6.34, 3.574, 23.388], [8.088, 2.278, 23.764], [2.856, 2.438, 19.624], [9.839, 3.572, 23.39], [9.842, 10.292, 21.996], [3.033, 2.109, 15.195], [4.599, 10.296, 18.562], [7.981, 5.073, 18.535], [4.592, 2.276, 23.768], [6.208, 1.188, 18.258], [6.383, 7.837, 19.716], [1.091, 0.906, 22.29], [9.947, 2.505, 19.649], [1.062, 6.412, 20.021], [1.091, 7.517, 23.75], [9.831, 7.841, 19.626], [1.091, 4.715, 23.808], [0.919, 5.309, 18.017], [4.586, 3.678, 20.113], [7.571, 8.503, 15.43], [6.341, 5.039, 21.987], [8.094, 7.523, 23.746], [6.336, 2.318, 21.808], [2.842, 5.036, 21.994], [2.753, 7.716, 19.64], [8.091, 6.156, 22.273], [2.031, 10.068, 15.283], [4.592, 4.72, 23.808], [8.11, 6.425, 20.154], [2.84, 8.814, 23.382], [1.137, 1.346, 20.194], [8.033, 0.017, 18.263], [1.086, 2.272, 23.765], [4.458, 6.394, 20.17], [9.855, 7.052, 14.982], [7.782, 5.714, 16.314], [6.343, 7.569, 21.794], [4.622, 8.881, 19.997], [2.979, 6.095, 18.022], [3.174, 8.838, 17.942], [2.477, 6.563, 14.866], [3.651, 3.474, 17.773], [4.594, 7.522, 23.746], [6.354, 3.872, 18.201], [6.384, 2.537, 19.765], [2.841, 10.29, 21.999], [6.721, 4.777, 13.431], [4.561, 1.133, 20.182], [4.591, 6.155, 22.273], [4.448, 2.144, 16.481], [1.104, 10.034, 17.425], [5.687, 8.997, 15.972], [7.224, 8.946, 13.607], [2.059, 1.261, 13.063], [9.899, 1.136, 18.148], [8.791, 3.449, 15.086], [8.108, 8.988, 19.817], [1.039, 4.568, 16.262], [9.312, 8.896, 17.586], [3.046, 1.071, 18.084], [2.809, 7.299, 16.413], [0.719, 5.308, 14.282], [7.215, 4.334, 15.139], [6.293, 6.363, 18.376], [10.266, 0.722, 12.326], [1.134, 7.462, 17.117], [1.206, 3.718, 19.289], [6.349, 9.132, 17.929], [7.852, 10.435, 12.724], [8.881, 7.356, 16.34], [4.832, 0.087, 16.394], [9.474, 2.226, 16.355], [4.704, 7.588, 16.158]]}, "structure_after_r2SCAN": {"cell_angstrom": [10.5, 10.5, 29.0], "elements": "O O Si O Si O Si O O O O Si O Si O O Si O O O O O O Si O O O O Si O O O Si Si Si O O Si O O Si O Si O O Si Si O O Si O Si Si O Si Si O O O O O O O O O O O Si O O Si Si Hf O O Hf O Hf Hf O O O O O O Hf O Hf O O O O O Hf Hf O Hf Hf O O Hf Hf O O Hf Hf Hf O O Hf O Hf O O O O O O Hf Hf O O O Hf O Hf O O O O O O O O O O O O Hf O O O Hf Hf Pm Ti Ti O O O O O O O Ti Pm Ti O O O O O O Ti O Ti O", "tags": "11100011000100101010111111001111011110100100110001010000101110011011010122222211221222221121222212211121121121211122221212121121112111112112112111111111111111111111111", "positions_angstrom": [[6.478, 2.113, 10.015], [3.299, 5.854, 9.805], [0.629, 6.193, 10.717], [10.055, 2.446, 8.979], [4.059, 4.326, 6.029], [10.076, 6.903, 7.82], [3.46, 6.349, 11.36], [8.115, 1.226, 16.191], [9.13, 8.247, 5.942], [6.52, 6.773, 7.784], [8.006, 0.011, 5.874], [4.596, 9.113, 10.683], [5.602, 4.932, 5.963], [1.937, 6.441, 5.721], [1.093, 7.433, 9.785], [5.473, 0.71, 6.611], [5.872, 4.397, 12.107], [7.048, 4.171, 8.015], [7.507, 7.601, 12.372], [9.766, 10.467, 7.727], [8.807, 0.508, 10.198], [5.616, 8.149, 9.903], [3.583, 9.755, 9.584], [3.022, 0.776, 9.468], [4.802, 3.822, 9.453], [9.788, 6.428, 11.606], [3.003, 5.303, 5.183], [2.064, 6.485, 7.346], [9.127, 10.402, 11.652], [4.5, 5.331, 12.062], [2.134, 3.42, 9.282], [5.721, 9.283, 13.934], [3.913, 1.186, 6.455], [8.658, 7.59, 11.261], [6.393, 3.664, 9.455], [5.383, 10.427, 11.354], [1.856, 6.019, 11.827], [9.46, 9.825, 6.237], [6.792, 4.595, 10.738], [7.665, 1.368, 8.068], [1.809, 9.397, 5.978], [8.097, 7.578, 9.733], [6.841, 5.403, 6.96], [6.835, 9.361, 7.987], [9.611, 8.886, 11.393], [0.609, 3.365, 9.824], [6.793, 7.977, 8.842], [0.389, 10.054, 5.453], [3.007, 0.001, 5.746], [1.959, 1.226, 14.668], [3.948, 2.685, 5.736], [3.392, 4.416, 9.062], [1.074, 7.456, 8.181], [0.328, 6.162, 5.416], [9.141, 1.09, 8.743], [9.542, 6.713, 6.294], [9.188, 3.808, 17.537], [3.537, 4.511, 7.509], [1.582, 0.784, 10.27], [5.469, 2.781, 12.24], [0.209, 4.929, 9.812], [3.166, 1.264, 7.901], [1.465, 8.93, 7.541], [0.535, 1.645, 15.411], [3.781, 7.942, 11.53], [2.218, 7.992, 5.216], [0.712, 2.928, 11.386], [5.359, 1.589, 11.1], [8.254, 5.712, 6.18], [3.884, 1.71, 10.454], [6.946, 0.243, 7.117], [1.152, 1.397, 11.752], [9.755, 9.215, 23.161], [2.751, 2.718, 21.593], [8.0, 5.122, 23.588], [8.004, 1.308, 22.073], [9.749, 2.72, 21.59], [4.502, 1.308, 22.076], [4.604, 5.483, 18.396], [7.956, 1.557, 19.802], [2.752, 7.965, 21.576], [1.003, 10.36, 23.593], [9.62, 6.699, 17.886], [8.006, 10.364, 23.594], [9.753, 5.438, 21.774], [6.254, 9.216, 23.165], [6.252, 10.692, 21.784], [1.005, 6.553, 22.056], [5.932, 3.556, 15.453], [8.085, 4.092, 19.788], [4.5, 10.363, 23.599], [0.921, 9.28, 19.433], [9.758, 7.966, 21.574], [2.754, 3.971, 23.174], [6.252, 3.974, 23.169], [8.001, 2.678, 23.545], [2.752, 2.865, 19.393], [9.751, 3.972, 23.172], [9.754, 10.692, 21.778], [3.102, 2.265, 15.101], [4.469, 10.661, 18.396], [7.915, 5.437, 18.258], [4.504, 2.676, 23.55], [6.018, 1.644, 17.98], [6.298, 8.19, 19.501], [1.003, 1.307, 22.072], [9.818, 2.883, 19.406], [0.962, 6.804, 19.83], [1.003, 7.917, 23.532], [9.74, 8.181, 19.454], [1.003, 5.116, 23.59], [1.017, 5.766, 17.751], [4.464, 4.106, 19.862], [7.512, 8.743, 15.571], [6.253, 5.439, 21.768], [8.006, 7.923, 23.527], [6.248, 2.718, 21.589], [2.755, 5.436, 21.776], [2.701, 8.094, 19.453], [8.004, 6.556, 22.054], [2.128, 10.184, 15.231], [4.504, 5.12, 23.59], [8.026, 6.802, 19.906], [2.753, 9.214, 23.164], [1.054, 1.75, 19.951], [7.927, 0.35, 18.092], [0.999, 2.673, 23.546], [4.479, 6.805, 19.957], [9.603, 7.69, 14.524], [7.938, 5.983, 16.077], [6.255, 7.969, 21.575], [4.531, 9.273, 19.823], [2.86, 6.55, 17.988], [2.999, 9.297, 17.808], [2.355, 7.382, 14.292], [3.574, 3.91, 17.501], [4.507, 7.922, 23.527], [6.256, 4.281, 17.99], [6.268, 2.953, 19.544], [2.753, 10.69, 21.78], [6.792, 4.956, 13.289], [4.469, 1.544, 19.965], [4.504, 6.555, 22.055], [4.542, 2.509, 16.385], [1.012, 10.473, 17.481], [5.6, 9.294, 15.852], [7.394, 8.924, 13.679], [2.123, 1.286, 13.02], [9.796, 1.415, 17.997], [8.832, 3.58, 14.806], [8.027, 9.369, 19.635], [0.888, 5.072, 15.97], [9.31, 9.258, 17.465], [2.945, 1.482, 17.889], [2.538, 8.372, 15.72], [0.624, 6.073, 14.089], [7.335, 4.561, 14.98], [6.247, 6.767, 18.08], [10.346, 0.676, 12.31], [0.957, 7.917, 16.585], [1.046, 4.089, 18.939], [6.227, 9.529, 17.81], [7.95, 10.408, 12.742], [9.059, 7.753, 16.201], [4.781, 0.385, 16.176], [9.408, 2.426, 16.158], [4.422, 8.023, 15.992]]}, "notes_on_the_results": {"known_limit": "Where our DFT code holds a lanthanide's 4f shell in the core, it uses pslibrary's PAW files with an added f projector. That projector was set by agreement with VASP, so a repeat in VASP isn't wholly independent. "}, "run_times": ["melt and quench of 2 cells with the learned potential PET-MAD, 64 runs (167 atoms): 2,032 to 8,424 s each on 4 vCPUs (AMD EPYC, Intel Xeon).", "r²SCAN relaxation in our DFT code, 128 runs (167 atoms): 123 to 1,285 s each on 16 vCPUs (AMD EPYC, Intel Xeon).", "HSE06 single point in our DFT code, 4 runs (167 atoms): 502 to 1,219 s each on 16 vCPUs (AMD EPYC, Intel Xeon)."]}